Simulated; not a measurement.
{"step": "CO* → C* + O*", "covered_by": "O*, 12 in the cell, or 10.7 a nm²", "face": "Mo(110)", "about": "Part of a network of reactions for the thermal atomic layer deposition of Mo on itself. The slab was cut from the crystal at rev-vdW-DF2's lattice (a = 3.149 Å), and is 6.7 Å thick, with its lowest 50% of atoms held. In rev-vdW-DF2's tests of this slab with Cl, CO and an adatom, a finer k-mesh than the energies' moved an energy of adsorption by up to 0.03 eV (1.5%), a wider cell (where the site was the same) by 0.02 eV (0.8%), and more held layers by 0.02 eV (0.9%), where the percentages are of those energies' mean size. ", "method": "Plane-wave PAW DFT in our DFT code. rev-vdW-DF2 made the structures and vibrations, from starts that learned potentials proposed, and r²SCAN+rVV10, optB88-vdW and RPBE are single points on those structures. optB88-vdW is close kin to rev-vdW-DF2, so their agreement shows little. RPBE has no dispersion, so it binds large fragments too weakly, to the slab and to each other. A star marks what is adsorbed. Energies are electronic, with no zero-point energy unless they say so. PET-MAD ran with D3 dispersion. The slab is Mo64, with its lowest 32 atoms held, in a cell of 1.12 nm² by 22.5 Å, with a dipole correction. Its k-mesh is 2×2 shifted for structures and 3×3 for energies, which are extrapolated from a Gaussian smearing of 0.2 eV. Each energy had a search for lower electronic states. rev-vdW-DF2's also tested for a magnet, and the other methods have spin only where it found one. In a bond or a structure the slab's atoms are marked (s) and the layer's (l), and z is from the slab's highest atom under the layer alone. Atoms count as bonded within 1.22 times the sum of their covalent radii plus 0.1 Å, and hollows of different stacking aren't told apart. Wavenumbers are with the slab held still, so by the reduced mass the stretch of a bond to one of its atoms is too low, by up to about half where that atom is much the lighter. The layer is held still too, so the stretch of a heavy atom's bond to one of its light atoms can be several times too low. The layer's copies are spectators, and whatever the equation names is added to them. Every structure has that same count, which stay whole on the slab but are arranged anew, and its energy is taken against the layer alone, as its own search arranged it, which needn't be the lowest way. What is added can squeeze the spectators into the rest of a small cell, which can cost more than on a wide face at this coverage. Only a metal atom that is added, bare or in a complex, may bond to spectators, and not if one of its ligands is their like. Any other bond to one counts as another species, and so as another step. Whether such a layer would form, or last at a process's temperature, isn't tested here. Each reactant and product is at its lowest found, in a cell of its own with the whole layer.", "the_layer_alone_in_rev-vdW-DF2": {"copies_by_their_bonds": {"O to 3 Mo": 11, "O to 4 Mo": 1}}, "search": "The learned potential PET-MAD began 18 scans and 40 guesses with the bonds half made, tried tops in 112 further arrangements of the spectators, and refined the lowest. DFT tried 3 of its lowest paths, and a lower one may exist. Moves between sites, of the spectators too, are taken to be faster than the step.", "known_errors": ["Against 15 barriers of small molecules on Ru, Rh, Ir and NiAl, derived from measurements (three are those of functionals that match molecular beams, one of them RPBE), the mean absolute error was 0.41 eV (46% of the mean size) in rev-vdW-DF2, 0.50 (55%) in r²SCAN+rVV10, 0.35 (39%) in optB88-vdW and 0.16 (18%) in RPBE. On average rev-vdW-DF2 put the 7 from the gas 0.56 eV (77%) too low, the 5 splittings on the surface 0.29 eV (31%) too low and the 3 recombinations 0.28 eV (22%) too high. In rev-vdW-DF2, 29 differences between them of over 0.2 eV (0.87 on average) were 58% off, and 86% had the right sign. So rev-vdW-DF2 missed our pass mark (0.2 eV and 25%, with differences under 50% off and 85% right in sign). RPBE met it. Trends between faces are barely tested. No measured case had a halogen, a precursor or a large ligand, or was on Mo or a silicide.", "That check is of clean faces. Among spectators only two values were checked, water's binding among O on Ru and CO's barrier to burning among O on Rh (with 0.44 of a layer, against the measured 0.5), and the mean absolute error was 0.18 eV (20% of the mean size) in rev-vdW-DF2, 0.33 (37%) in r²SCAN+rVV10, 0.18 (21%) in optB88-vdW and 0.27 (30%) in RPBE. These are too few for a pass.", "A lower arrangement may exist. A fragment that is no step's reactant has seldom had such a start.", "Of 161 random states and tops on covered faces, a search twice as long from another seed found one lower by over 0.1 eV for 29 (18%), by 1.12 eV at most, and only a higher one for 25. It found one for 1 of the 2 that had none.", "In 14 random cases with no spin in the narrower cells, VASP's r²SCAN+rVV10 gave the saddles' heights over their two ends within 0.008 eV of this program's on average (1.0% of their mean size), and 0.04 eV at worst."], "outcome": "The top is a saddle that was converged on DFT's forces, with a negative curvature along its mode. DFT relaxations from its two sides gave the structures before and after it. Those could stop at 0.05 eV/Å, so either may be a shelf and no true minimum.", "top_above_the_reactants_eV": {"covered": {"rev-vdW-DF2": 1.06, "r²SCAN+rVV10": 1.07, "optB88-vdW": 1.23, "RPBE": 1.67, "range": "0.61 eV, 49% of their mean size (0.17 eV without RPBE)"}, "clean": {"rev-vdW-DF2": 0.83, "r²SCAN+rVV10": 0.9, "optB88-vdW": 0.82, "RPBE": 1.03}}, "top_above_the_free_molecule_eV": {"covered": {"r²SCAN+rVV10": -0.69, "optB88-vdW": -0.37, "RPBE": 0.41, "signs": "differ, but only by RPBE's"}, "clean": {"rev-vdW-DF2": -1.14, "r²SCAN+rVV10": -1.26, "optB88-vdW": -1.08, "RPBE": -0.42}}, "top_above_the_products_eV": {"covered": {"rev-vdW-DF2": 2.54, "r²SCAN+rVV10": 2.71, "optB88-vdW": 2.51, "RPBE": 2.56, "range": "0.20 eV, 8% of their mean size (0.20 eV without RPBE)"}, "clean": {"rev-vdW-DF2": 2.56, "r²SCAN+rVV10": 2.78, "optB88-vdW": 2.54, "RPBE": 2.42}}, "reaction_energy_eV": {"covered": {"rev-vdW-DF2": -1.48, "r²SCAN+rVV10": -1.64, "optB88-vdW": -1.28, "RPBE": -0.89, "range": "0.75 eV, 57% of their mean size (0.36 eV without RPBE)", "signs": "agree"}, "clean": {"rev-vdW-DF2": -1.73, "r²SCAN+rVV10": -1.88, "optB88-vdW": -1.71, "RPBE": -1.4}}, "rise_of_the_top_from_the_clean_face_eV": {"r²SCAN+rVV10": 0.57, "optB88-vdW": 0.72, "RPBE": 0.84, "signs": "agree"}, "rates": {"about": "By transition-state theory, at kT/h over the highest in free energy of the top and the two sides, with no tunnelling, diffusion or count of equivalent paths. Where two fragments meet, a constant is per site, and is to be multiplied by both coverages. The adsorbate's atoms vibrate harmonically on a rigid slab, with imaginary modes and those under 50 cm⁻¹ raised to that, which understates the entropy of what is loosely bound. They leave out the layer's own vibrations and the entropy of its arrangements.", "°C": [200, 300, 400], "forward": {"rev-vdW-DF2_zero_point_change_to_the_top_eV": -0.05, "rev-vdW-DF2_prefactor_over_the_top_at_300_°C_per_s": "3.1e+11", "log10_rate_constant_per_s": {"rev-vdW-DF2": [0.7, 2.6, 3.9], "r²SCAN+rVV10": [0.6, 2.5, 3.8], "optB88-vdW": [-1.1, 1.1, 2.6], "RPBE": [-5.8, -2.8, -0.7], "range": [6.5, 5.4, 4.6], "range_without_RPBE": [1.8, 1.5, 1.3]}}, "backward": {"rev-vdW-DF2_zero_point_change_to_the_top_eV": -0.04, "rev-vdW-DF2_prefactor_over_the_top_at_300_°C_per_s": "1.0e+13", "log10_rate_constant_per_s": {"rev-vdW-DF2": [-13.6, -9.0, -5.7], "r²SCAN+rVV10": [-15.5, -10.5, -7.0], "optB88-vdW": [-13.4, -8.7, -5.5], "RPBE": [-13.9, -9.2, -5.8], "range": [2.1, 1.8, 1.5], "range_without_RPBE": [2.1, 1.8, 1.5]}}, "from_the_gas": {"about": "Of an ideal gas that is trapped at every collision, and then either leaves or takes this step, on 15 sites a nm². It assumes a free way to where the path begins, which may be a ready hole in the layer, so the real chance may be orders of magnitude lower.", "collisions_per_site_and_s_at_10_Pa": [15000.0, 14000.0, 13000.0], "log10_chance_per_collision_if_the_way_in_is_free": {"rev-vdW-DF2": [0.0, 0.0, -0.1], "r²SCAN+rVV10": [0.0, 0.0, 0.0], "optB88-vdW": [-0.4, -0.9, -1.3], "RPBE": [-8.6, -7.7, -7.1], "range": [8.6, 7.7, 7.1], "range_without_RPBE": [0.4, 0.9, 1.3]}}}, "in_rev-vdW-DF2": {"apart": {"CO*": "C to 1 Mo", "C*": "C to 5 Mo", "O*": "O to 3 Mo"}, "along_the_path": {"before": {"eV_against_the_top_on_the_structures_mesh": -0.87, "parting_C1–O2_Å": 1.31, "bonded": "C to 4 Mo; O to 2 Mo"}, "top": {"eV_against_the_top_on_the_structures_mesh": 0.0, "parting_C1–O2_Å": 1.75, "bonded": "C to 5 Mo; O to 2 Mo"}, "after": {"eV_against_the_top_on_the_structures_mesh": -1.77, "parting_C1–O2_Å": 2.62, "bonded": "C to 5 Mo; O to 3 Mo"}}, "at_the_top": {"bonds_to_the_slab_Å": {"C1–Mo(s)": [2.01, 2.06, 2.08, 2.09, 2.46], "O2–Mo(s)": [2.08, 2.08]}, "own_bonds_Å": {"C1–O2": 1.75}, "bader_charge_e": -1.8, "bader_charges_e": {"C1": -0.96, "O2": -0.84}, "work_function_eV": {"the_layer_alone": 5.94, "with_it": 6.24}, "wavenumbers_cm-1": "505i 221 374 460 603 763", "to_the_nearest_spectators_Å": ["O2–O(l) 2.86", "C1–O(l) 2.90", "C1–O(l) 3.38"], "structure_Å": "C1 0.00 0.00 0.16; O2 0.08 -1.41 1.20; Mo(s) -0.05 0.10 -2.30; Mo(s) -1.48 -1.39 -0.19; Mo(s) -1.54 1.39 -0.14; Mo(s) 1.62 -1.26 -0.18; Mo(s) 1.28 1.54 -0.05; O(l) 2.82 -2.21 1.10; O(l) -2.80 0.06 0.89; O(l) -1.32 2.96 1.09"}}, "doubts": ["The barrier to getting through the layer from the gas has no estimate here, and may be what limits this step."], "run_times": ["a search for a fragment's layers with the learned potential PET-MAD (89 atoms): 1,288 s on 16 vCPUs (AMD EPYC).", "anneals by molecular dynamics, and relaxations with a learned potential, and not DFT (76 atoms): 125 s on one shared H100.", "relaxations with a learned potential, and not DFT (76 atoms): 2 s on one shared H100.", "rev-vdW-DF2 relaxation of a slab in our DFT code, 5 runs (76 atoms): 40 to 109 s each on 16 vCPUs (AMD EPYC).", "rev-vdW-DF2 single point on a slab in our DFT code, with a search for lower electronic states, 3 runs (76 to 78 atoms): 17 to 448 s each on 16 vCPUs (AMD EPYC, Intel Xeon).", "a search for a fragment's poses with the learned potential PET-MAD (66 atoms): 71 s on 16 vCPUs (AMD EPYC).", "a search for a step's saddles with the learned potential PET-MAD, 2 runs (66 to 78 atoms): 467 to 815 s each on 16 vCPUs (AMD EPYC, Intel Xeon).", "a search for a fragment's poses among spectators with the learned potential PET-MAD (78 atoms): 189 s on 16 vCPUs (AMD EPYC).", "rev-vdW-DF2 search for a saddle and its ends in our DFT code, with the learned potential PET-MAD choosing the steps (78 atoms): 1,112 s on 16 vCPUs (Intel Xeon).", "r²SCAN+rVV10 single point on a slab in our DFT code, with a search for lower electronic states, 2 runs (76 to 78 atoms): 117 to 184 s each on 16 vCPUs (AMD EPYC).", "optB88-vdW single point on a slab in our DFT code, with a search for lower electronic states, 2 runs (76 to 78 atoms): 35 to 73 s each on 16 vCPUs (AMD EPYC, Intel Xeon).", "RPBE single point on a slab in our DFT code, with a search for lower electronic states, 2 runs (76 to 78 atoms): 31 to 60 s each on 16 vCPUs (AMD EPYC).", "rev-vdW-DF2 force constants of an adsorbate by finite differences in our DFT code (78 atoms): 152 s on 16 vCPUs (AMD EPYC)."]}